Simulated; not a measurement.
{"material": "GaN with Ca on 25% of the cation sites and Si on 25% of the cation sites, stress-free", "series": ["GaN with 12 X on cation sites and 12 Si on cation sites, in a cell of 48 formula units, stress-free: the element X changes", "GaN with 12 Ca on cation sites and 12 X on cation sites, in a cell of 48 formula units, stress-free: the element X changes", "GaN with n Ca on cation sites and n Si on cation sites, in a cell of 48 formula units, stress-free: the number n changes"], "method": "Plane-wave PAW DFT in our DFT code, with static nuclei, in a neutral periodic cell of 48 formula units, Ga24Ca12Si12N48. Structures were searched with the learned potential PET-MAD, which also proposed the steps, and relaxed on r²SCAN+rVV10's forces at the k-point (¼, ¼, ¼). Values in r²SCAN, PBEsol and LDA are each relaxed again in that functional, on its own lattice, and HSE06's are single points on the r²SCAN+rVV10 structures. Energies, gaps and charges are taken on four k-points that include Γ, after a search for lower electronic states, which also tries spin in the main method, and in the others if the gap is narrow. A gap is between the last filled and the first empty level there, a defect's included. The smooth cutoff is centred at 570 eV, or 510 eV in HSE06. The cell's size and c/a are free, and it keeps its hexagonal or cubic shape. The cations are in one fixed quasi-random arrangement. Coordinations are Hoppe's effective ones, with their weighted bond lengths. The layered structure is the wurtzite's own cell, relaxed with each column's mean buckling held at zero, so it needn't be a minimum. Rock salt and zinc blende have a quasi-random arrangement of their own. Two cells' levels are lined up by the mean electrostatic potential at their N atoms. There is no vibrational, surface or interface energy.", "known_errors": ["The checks against measurements give mean differences, for r²SCAN+rVV10 unless another method is named. Our marks were set beforehand. A value's is in brackets, and changes between compositions or stresses have to be within 50% of their size, with 80% going the right way.", "The lattice constant a, against AlScN and GaScN films: 0.8% off on 13 values (mark 1%); the changes are 31% off; 9 of 9 go the right way. This met our marks.", "The ratio c/a, against AlScN, AlBN, GaScN and ZnMgO films: 0.9% off on 20 values (mark 1.5%); the changes are 33% off; 12 of 12 go the right way. This met our marks.", "The HSE06 gap, against AlScN, AlBN, AlYN and ZnMgO films: 12% off on 13 values (mark 10%); the changes are 39% off; 7 of 8 go the right way. This missed our marks.", "The dopant's share past which rock salt is lower than wurtzite, against where it first appears in films: 33% off on 4 values (mark 25%). This missed our marks. It's 49% against 35 to 40% in AlScN, 37% against 58% in ZnMgO, and 19% against 30% in AlCrN.", "Other dopants weren't checked, nor the effects of vacancies or strain.", "VASP's r²SCAN+rVV10 differs by 1% on 7 energies (of 339 meV per formula unit on average).", "In undoped crystals, on 33 energies (of 350 meV per formula unit on average), the differences from the RPA are 3% for r²SCAN+rVV10, 5% for r²SCAN, 9% for PBEsol, 6% for LDA and 4% for HSE06.", "A doped cell's stress-free phases are searched twice, the second time harder. So a lower form may remain.", "Another quasi-random arrangement of the dopants changed 36 energies between phases by 5% on average, and 27 meV per formula unit at most."], "energy_over_the_wurtzite_phase_meV_per_formula_unit": {"layered hexagonal (held flat)": {"r²SCAN+rVV10": 359.4, "r²SCAN": 359.1, "PBEsol": 327.9, "LDA": 334.0, "HSE06": 361.0, "methods_agree_on_the_sign": "yes"}, "zinc blende": {"r²SCAN+rVV10": 82.9, "r²SCAN": 82.6, "PBEsol": 73.4, "LDA": 74.5, "HSE06": 85.7, "methods_agree_on_the_sign": "yes"}}, "lowest_of_these": {"r²SCAN+rVV10": "wurtzite", "r²SCAN": "wurtzite", "PBEsol": "wurtzite", "LDA": "wurtzite", "HSE06": "wurtzite"}, "changes": {"from": "GaN, stress-free", "the layered hexagonal (held flat) phase's energy over the wurtzite phase's, in meV per formula unit": {"r²SCAN+rVV10": -130.8, "r²SCAN": -136.3, "PBEsol": -140.2, "LDA": -153.0, "HSE06": -128.7, "methods_agree_on_the_sign": "yes"}, "the zinc blende phase's energy over the wurtzite phase's, in meV per formula unit": {"r²SCAN+rVV10": 69.2, "r²SCAN": 68.6, "PBEsol": 61.8, "LDA": 63.7, "HSE06": 66.8, "methods_agree_on_the_sign": "yes"}, "the wurtzite phase's gap, in eV": {"r²SCAN+rVV10": -0.58, "r²SCAN": -0.57, "PBEsol": -0.52, "LDA": -0.58, "HSE06": -0.61, "methods_agree_on_the_sign": "yes"}, "the wurtzite phase's last filled and first empty levels, in eV": {"HSE06": [0.16, -0.46]}}, "phases": {"wurtzite": {"search": "PET-MAD relaxed 51 starts, of which 51 kept this phase, and r²SCAN+rVV10 refined 2.", "r²SCAN+rVV10": {"a_A": 3.279, "c_A": 5.173, "c_over_a": 1.578, "mean_u": 0.3848, "least_and_most_buckling_of_a_column_A": [0.21, 0.9], "volume_per_cation_site_A3": 24.08, "by_element": {"Ga": {"coordination": 3.8, "bond_A": 1.952, "bader_charge_e": 1.64}, "Ca": {"coordination": 4.1, "bond_A": 2.283, "bader_charge_e": 1.45}, "Si": {"coordination": 3.7, "bond_A": 1.76, "bader_charge_e": 3.11}, "N": {"coordination": 2.9, "bond_A": 1.874, "bader_charge_e": -1.96}}}, "r²SCAN": {"a_A": 3.286, "c_A": 5.186}, "PBEsol": {"a_A": 3.281, "c_A": 5.18}, "LDA": {"a_A": 3.25, "c_A": 5.133}, "gap_eV": {"r²SCAN+rVV10": 1.79, "r²SCAN": 1.79, "PBEsol": 1.37, "LDA": 1.55, "HSE06": 2.65}}, "layered hexagonal (held flat)": {"r²SCAN+rVV10": {"a_A": 3.395, "c_A": 4.842, "c_over_a": 1.426, "mean_u": 0.5, "least_and_most_buckling_of_a_column_A": [0.0, 0.0], "volume_per_cation_site_A3": 24.17, "by_element": {"Ga": {"coordination": 3.5, "bond_A": 1.946, "bader_charge_e": 1.63}, "Ca": {"coordination": 4.6, "bond_A": 2.309, "bader_charge_e": 1.45}, "Si": {"coordination": 3.7, "bond_A": 1.763, "bader_charge_e": 3.09}, "N": {"coordination": 2.8, "bond_A": 1.876, "bader_charge_e": -1.95}}}, "r²SCAN": {"a_A": 3.392, "c_A": 4.925}, "PBEsol": {"a_A": 3.429, "c_A": 4.66}, "LDA": {"a_A": 3.402, "c_A": 4.593}, "gap_eV": {"r²SCAN+rVV10": 1.23, "r²SCAN": 1.2, "PBEsol": 1.05, "LDA": 1.21, "HSE06": 2.0}, "last_filled_and_first_empty_levels'_shifts_from_the_wurtzite_phase_eV": {"HSE06": [0.34, -0.31]}}, "rock salt": {"search": "PET-MAD relaxed 27 starts, of which 0 kept this phase, and r²SCAN+rVV10 refined 2.", "not_found": "In r²SCAN+rVV10 it distorted past our own limit of 0.40 Å rms. It ended 0.91 Å rms from that lattice's sites. That end lies at +353.8 meV per formula unit from the wurtzite phase."}, "zinc blende": {"search": "PET-MAD relaxed 51 starts, of which 51 kept this phase, and r²SCAN+rVV10 refined 2.", "r²SCAN+rVV10": {"a_A": 4.585, "volume_per_cation_site_A3": 24.09, "by_element": {"Ga": {"coordination": 3.7, "bond_A": 1.95, "bader_charge_e": 1.61}, "Si": {"coordination": 3.8, "bond_A": 1.77, "bader_charge_e": 3.11}, "Ca": {"coordination": 3.9, "bond_A": 2.251, "bader_charge_e": 1.44}, "N": {"coordination": 3.0, "bond_A": 1.882, "bader_charge_e": -1.94}}}, "r²SCAN": {"a_A": 4.598}, "PBEsol": {"a_A": 4.589}, "LDA": {"a_A": 4.544}, "gap_eV": {"r²SCAN+rVV10": 1.44, "r²SCAN": 1.45, "PBEsol": 1.07, "LDA": 1.26, "HSE06": 2.27}, "last_filled_and_first_empty_levels'_shifts_from_the_wurtzite_phase_eV": {"HSE06": [0.29, -0.09]}}}, "r²SCAN+rVV10_structure_of_the_wurtzite_phase": {"cell_A": [[9.836, 0.0, 0.0], [0.0, 11.358, 0.0], [0.0, 0.0, 10.347]], "fractional_positions": {"Ga": "0.9972 0.9920 0.0021; 0.1813 0.2489 0.0016; 0.9876 0.0102 0.4962; 0.1663 0.2598 0.5025; 0.9915 0.1739 0.7504; 0.1580 0.4182 0.7459; 0.9851 0.6584 0.2475; 0.0056 0.5034 0.5035; 0.9944 0.6585 0.7523; 0.3413 0.1660 0.2548; 0.5072 0.4162 0.2570; 0.5007 0.2535 0.4995; 0.5081 0.9265 0.2577; 0.5194 0.9036 0.7541; 0.8316 0.2610 0.9972; 0.6667 0.0005 0.5019; 0.8381 0.2524 0.5013; 0.6723 0.1680 0.7507; 0.8368 0.4196 0.7470; 0.6706 0.4966 0.0097; 0.8161 0.9161 0.2615; 0.6703 0.5016 0.4981; 0.8208 0.7554 0.5044; 0.6681 0.6663 0.7467", "Ca": "0.9946 0.1692 0.2298; 0.1688 0.4264 0.2395; 0.1561 0.9027 0.2305; 0.1343 0.9090 0.7673; 0.3501 0.9885 0.9871; 0.3303 0.9881 0.4968; 0.3358 0.1602 0.7392; 0.5158 0.4129 0.7523; 0.3372 0.4970 0.9880; 0.3344 0.6944 0.7397; 0.6946 0.0044 0.0040; 0.8286 0.7481 0.9849", "Si": "0.9974 0.4942 0.9979; 0.1756 0.7331 0.0191; 0.1100 0.7622 0.5082; 0.5136 0.2553 0.0096; 0.5000 0.7388 0.0022; 0.3491 0.6513 0.2568; 0.3339 0.5008 0.5108; 0.5153 0.7461 0.4921; 0.6652 0.1754 0.2576; 0.8223 0.4230 0.2488; 0.6654 0.6651 0.2542; 0.8365 0.9277 0.7397", "N": "0.9560 0.9845 0.1760; 0.1940 0.2433 0.1814; 0.0014 0.1750 0.4477; 0.1805 0.4372 0.4567; 0.9633 0.0163 0.6771; 0.1430 0.2611 0.6881; 0.0026 0.1658 0.9471; 0.1316 0.4104 0.9448; 0.9574 0.4986 0.1707; 0.1803 0.6949 0.1907; 0.9897 0.6683 0.4372; 0.1287 0.8965 0.4521; 0.9946 0.5012 0.6886; 0.1308 0.7348 0.6618; 0.0362 0.6423 0.9485; 0.1482 0.8785 0.9926; 0.3508 0.0023 0.2163; 0.5199 0.2479 0.1950; 0.3326 0.1882 0.4430; 0.4929 0.4274 0.4526; 0.3455 0.9602 0.7275; 0.5263 0.2355 0.6727; 0.3650 0.1968 0.9536; 0.5285 0.3989 0.9766; 0.3682 0.5137 0.2052; 0.5089 0.7320 0.1891; 0.3645 0.6604 0.4343; 0.5265 0.8887 0.4369; 0.3215 0.4995 0.6776; 0.5351 0.7512 0.6551; 0.3359 0.6963 0.9665; 0.5411 0.8718 0.9423; 0.6649 0.0253 0.2211; 0.7959 0.2783 0.1928; 0.6714 0.1741 0.4288; 0.8382 0.4225 0.4213; 0.6805 0.9951 0.6946; 0.8302 0.2582 0.6913; 0.6634 0.1912 0.9405; 0.8436 0.4322 0.9402; 0.6780 0.5121 0.2095; 0.8085 0.7425 0.2095; 0.6595 0.6671 0.4274; 0.8264 0.9168 0.4460; 0.6982 0.5159 0.6764; 0.8335 0.7653 0.6983; 0.6243 0.6448 0.9343; 0.8661 0.9217 0.8973"}}, "run_times": ["one phase's search with PET-MAD, and its r²SCAN+rVV10 relaxations in our DFT code, 6 runs (96 atoms): 201 to 2,172 s each on 8 vCPUs (AMD EPYC, Intel Xeon).", "one route's r²SCAN+rVV10 relaxations and elastic bands in our DFT code, with starts and steps from PET-MAD (96 atoms): 987 s on 8 vCPUs (Intel Xeon).", "r²SCAN+rVV10 single points in our DFT code, with a search for lower electronic states and Bader charges (96 atoms): 736 s on 16 vCPUs (Intel Xeon).", "the phases, bands and saddle relaxed again in r²SCAN, in our DFT code, with steps from PET-MAD (96 atoms): 1,314 s on 8 vCPUs (Intel Xeon).", "r²SCAN single points in our DFT code, with a search for lower electronic states (96 atoms): 83 s on 16 vCPUs (AMD EPYC).", "the phases, bands and saddle relaxed again in PBEsol, in our DFT code, with steps from PET-MAD (96 atoms): 1,030 s on 8 vCPUs (Intel Xeon).", "PBEsol single points in our DFT code, with a search for lower electronic states (96 atoms): 42 s on 16 vCPUs (AMD EPYC).", "the phases, bands and saddle relaxed again in LDA, in our DFT code, with steps from PET-MAD (96 atoms): 1,381 s on 8 vCPUs (Intel Xeon).", "LDA single points in our DFT code, with a search for lower electronic states (96 atoms): 55 s on 16 vCPUs (Intel Xeon).", "HSE06 single points in our DFT code, with a search for lower electronic states (96 atoms): 1,802 s on 16 vCPUs (AMD EPYC)."]}